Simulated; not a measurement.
{"material": "Pd₂Ga on Si(110)", "family": "metallic compounds on silicon and germanium", "design": {"semiconductor": "Si", "face": "(110)", "contact": "Pd2Ga"}, "name": "Pd₂Ga on Si(110)", "semiconductor": "Si", "semiconductor_face": "(110)", "contact": "Pd2Ga", "contact_structure": "relaxed from COD 8102983", "contact_space_group": "Pnma", "spin": "none, so any magnetic order is left out", "terminating_element": null, "segregated_element": null, "method": "Periodic cells of alternating semiconductor and contact, each with two interfaces and its own orientation of the contact, which takes the strain. The learned potential PET-MAD chose each cell's endings and arrangement. Our DFT code then relaxed all but the semiconductor's middle in r²SCAN (PAW, 480 eV). A barrier joins r²SCAN's Fermi level to the bulk's HSE06 band edges through the electrostatic potential in that middle, with spin–orbit coupling in the valence edge. It and the interface energy are means of the cell's two interfaces. The interface energy is against the bulk semiconductor and the strained contact, whose strain energy is the learned potential's, at the chemical potentials given, which are in the middle of any range that is left free, and against the pure element for any added atoms. That with no reservoir has each cell at the potentials that favour it least, of those that the two crystals allow. A relaxation has settled once its forces are under 0.12 eV/Å and the next step promises under 0.03 eV, or once they are under 0.35 eV/Å and two steps have gained under 0.03 eV.", "check_against_measurements": {"summary": "This method failed its comparison with measurements on such contacts. Against published barriers of 12 compound contacts on Si and Ge, half of them sputtered nitrides and most with one reading, it was 0.30 eV off (root mean square). The difference between two contacts was 0.36 eV off, which is worse than the 0.26 eV of predicting none, and had the right sign in only 7 of 18 pairs that differ by 0.2 eV or more. Three of the nitrides, including the worst miss, had an amorphous layer at the interface, which the calculation lacks, but it fails without them too. SiGe and interface energies are unchecked. So these values are this method's, and aren't known to be a real contact's.", "properties": {}}, "notes": ["every interface is clean and at 0 K; the search lets the outer 3 to 4 Å of each crystal mix, which for a reactive metal can take up most or all of the contact, as that may be only 11 Å thick", "the search is short and can miss the lowest arrangement, and the barriers have no image lowering or band bending", "the k-mesh is shifted to leave out the zone's centre, so states at a band's very edge aren't sampled; a negative barrier means that the Fermi level lies in the band, and its size is rough", "VASP supplied the band edges' small steps from the k-mesh to the true extrema, and the spin–orbit shift"], "caution": "Some of these results are doubtful; see the notes after them.", "electron_barrier_eV": 0.62, "hole_barrier_eV": 0.5, "hse06_band_gap_eV": 1.12, "interface_energy_J_per_m2": 0.25, "interface_energy_with_no_reservoir_J_per_m2": 0.97, "values_are": "means over the cells", "cells_without_a_result": 0, "barrier_standard_error_eV": 0.09, "barrier_standard_error_is": "from the difference between a cell's two interfaces", "chemical_potentials_against_the_elements_eV": {"Si": 0.0, "Pd": -0.49, "Ga": -0.98}, "cells": [{"contact_face": "(010)", "contact_strains_percent": [-1.4, -1.8], "area_angstrom2": 41.8, "formula": "Ga12Pd33Si51", "electron_barrier_eV": 0.71, "hole_barrier_eV": 0.41, "interface_energy_J_per_m2": 0.27, "k_mesh": [6, 4, 1], "largest_force_eV_per_angstrom": 0.109, "relaxation_settled": true, "thickest_mixed_layer_angstrom": 2.0, "contact_atoms": 45, "contact_atoms_over_3.6_angstrom_from_the_semiconductors": 24, "structure_from_the_learned_potential": {"lattice_angstrom": [[0.0, 5.44, 0.0], [-7.693, 0.0, 0.0], [1.229, 1.678, 39.767]], "species": ["Ga", "Pd", "Pd", "Ga", "Pd", "Pd", "Pd", "Si", "Pd", "Si", "Si", "Pd", "Pd", "Si", "Si", "Si", "Si", "Si", "Si", "Si", "Si", "Si", "Si", "Si", "Si", "Si", "Si", "Si", "Si", "Si", "Si", "Si", "Si", "Si", "Si", "Si", "Si", "Si", "Si", "Si", "Si", "Si", "Si", "Si", "Si", "Si", "Si", "Si", "Si", "Si", "Si", "Si", "Si", "Si", "Si", "Si", "Si", "Si", "Pd", "Pd", "Pd", "Si", "Pd", "Pd", "Si", "Si", "Pd", "Pd", "Pd", "Ga", "Ga", "Pd", "Ga", "Pd", "Ga", "Pd", "Pd", "Pd", "Ga", "Ga", "Pd", "Pd", "Pd", "Pd", "Ga", "Pd", "Ga", "Pd", "Pd", "Pd", "Ga", "Ga", "Pd", "Pd", "Pd", "Pd"], "cartesian_positions_angstrom": [[-1.352, 0.565, -15.179], [-6.055, 2.628, -15.201], [-3.879, 0.677, -15.169], [-3.618, 3.542, -15.085], [-1.142, 3.123, -14.996], [-7.48, 1.023, -13.363], [-5.32, 4.65, -13.354], [-5.066, 1.55, -13.319], [-2.251, 4.833, -12.985], [-1.183, 2.673, -12.484], [-7.554, 4.616, -11.888], [-3.248, 1.887, -11.636], [-6.003, 2.772, -11.536], [-4.002, 4.134, -11.445], [-7.671, 0.052, -9.683], [-1.923, 1.384, -9.67], [-5.747, 1.405, -9.623], [-3.846, 0.013, -9.512], [0.004, 4.103, -7.748], [-1.911, 2.73, -7.732], [-5.775, 2.729, -7.688], [-3.844, 4.058, -7.637], [-5.777, 1.361, -5.768], [-1.908, 1.373, -5.788], [-3.839, 0.016, -5.755], [-0.001, -0.009, -5.788], [-3.846, 4.08, -3.846], [0.0, 4.08, -3.846], [-1.923, 2.72, -3.846], [-5.77, 2.72, -3.846], [-1.923, 1.36, -1.923], [-5.77, 1.36, -1.923], [0.0, 0.0, -1.923], [-3.846, 0.0, -1.923], [0.0, 4.08, 0.0], [-3.846, 4.08, 0.0], [-5.77, 2.72, 0.0], [-1.923, 2.72, 0.0], [-5.77, 1.36, 1.923], [-1.923, 1.36, 1.923], [-3.846, 0.0, 1.923], [0.0, 0.0, 1.923], [-3.846, 4.08, 3.846], [0.0, 4.08, 3.846], [-1.923, 2.72, 3.846], [-5.77, 2.72, 3.846], [-1.91, 1.354, 5.772], [-5.79, 1.365, 5.79], [-0.001, -0.02, 5.798], [-3.858, 0.029, 5.733], [-3.867, 4.063, 7.601], [-1.944, 2.734, 7.704], [-7.685, 4.07, 7.77], [-5.775, 2.706, 7.745], [-3.898, 5.413, 9.498], [-1.993, 1.333, 9.628], [-7.691, 0.078, 9.667], [-5.712, 1.417, 9.747], [-1.152, 3.44, 10.505], [-4.024, 3.443, 10.768], [-2.466, 1.603, 12.131], [-2.51, 4.635, 12.172], [-0.052, 5.298, 12.155], [-5.585, 1.653, 12.194], [-5.438, 4.514, 12.251], [-0.196, 2.46, 12.508], [-3.93, 5.45, 14.018], [-1.624, 3.7, 14.186], [-6.414, 3.403, 14.234], [-3.965, 2.613, 14.275], [-6.424, 0.532, 14.407], [-1.185, 0.994, 14.475], [-0.153, 2.408, 16.366], [-7.584, 4.923, 16.428], [-2.443, 5.1, 16.353], [-2.696, 2.257, 16.444], [-4.82, 4.268, 16.413], [-5.408, 1.559, 16.392], [-6.223, 0.243, 18.46], [-4.01, 2.993, 18.485], [-6.531, 3.137, 18.457], [-3.703, 0.43, 18.468], [-1.573, 3.858, 18.477], [-0.96, 1.134, 18.457], [-0.152, 2.437, 20.533], [-7.542, 4.983, 20.535], [-2.386, 5.129, 20.529], [-2.669, 2.23, 20.512], [-4.826, 4.277, 20.526], [-5.431, 1.552, 20.534], [-6.238, 0.275, 22.696], [-3.994, 2.996, 22.545], [-6.51, 3.108, 22.617], [-3.732, 0.466, 22.579], [-1.554, 3.835, 22.563], [-0.97, 1.08, 22.58]]}, "structure_relaxed_in_r2scan": {"lattice_angstrom": [[0.0, 5.44, 0.0], [-7.693, 0.0, 0.0], [1.239, 1.647, 39.73]], "species": ["Ga", "Pd", "Pd", "Ga", "Pd", "Pd", "Pd", "Si", "Pd", "Si", "Si", "Pd", "Pd", "Si", "Si", "Si", "Si", "Si", "Si", "Si", "Si", "Si", "Si", "Si", "Si", "Si", "Si", "Si", "Si", "Si", "Si", "Si", "Si", "Si", "Si", "Si", "Si", "Si", "Si", "Si", "Si", "Si", "Si", "Si", "Si", "Si", "Si", "Si", "Si", "Si", "Si", "Si", "Si", "Si", "Si", "Si", "Si", "Si", "Pd", "Pd", "Pd", "Si", "Pd", "Pd", "Si", "Si", "Pd", "Pd", "Pd", "Ga", "Ga", "Pd", "Ga", "Pd", "Ga", "Pd", "Pd", "Pd", "Ga", "Ga", "Pd", "Pd", "Pd", "Pd", "Ga", "Pd", "Ga", "Pd", "Pd", "Pd", "Ga", "Ga", "Pd", "Pd", "Pd", "Pd"], "cartesian_positions_angstrom": [[-1.32, 0.594, -15.181], [-6.047, 2.646, -15.194], [-3.858, 0.732, -15.084], [-3.627, 3.581, -15.067], [-1.136, 3.141, -14.973], [-7.539, 1.09, -13.315], [-5.362, 4.68, -13.31], [-5.152, 1.573, -13.296], [-2.235, 4.856, -13.004], [-1.268, 2.691, -12.354], [-7.588, 4.616, -11.89], [-3.317, 1.772, -11.617], [-5.994, 2.794, -11.482], [-3.932, 4.089, -11.484], [-7.668, 0.034, -9.678], [-1.905, 1.376, -9.665], [-5.726, 1.352, -9.614], [-3.82, -0.026, -9.535], [0.002, 4.089, -7.751], [-1.911, 2.715, -7.729], [-5.77, 2.719, -7.705], [-3.839, 4.044, -7.638], [-5.777, 1.358, -5.775], [-1.907, 1.363, -5.787], [-3.839, 0.014, -5.76], [0.002, -0.017, -5.794], [-3.846, 4.08, -3.846], [0.0, 4.08, -3.846], [-1.923, 2.72, -3.846], [-5.77, 2.72, -3.846], [-1.923, 1.36, -1.923], [-5.77, 1.36, -1.923], [0.0, 0.0, -1.923], [-3.846, 0.0, -1.923], [0.0, 4.08, 0.0], [-3.846, 4.08, 0.0], [-5.77, 2.72, 0.0], [-1.923, 2.72, 0.0], [-5.77, 1.36, 1.923], [-1.923, 1.36, 1.923], [-3.846, 0.0, 1.923], [0.0, 0.0, 1.923], [-3.846, 4.08, 3.846], [0.0, 4.08, 3.846], [-1.923, 2.72, 3.846], [-5.77, 2.72, 3.846], [-1.911, 1.341, 5.766], [-5.794, 1.361, 5.794], [0.0, -0.026, 5.79], [-3.86, 0.023, 5.732], [-3.866, 4.039, 7.585], [-1.941, 2.714, 7.689], [-7.692, 4.07, 7.755], [-5.78, 2.694, 7.754], [-3.908, 5.4, 9.467], [-2.01, 1.32, 9.636], [-7.701, 0.075, 9.664], [-5.723, 1.392, 9.76], [-1.106, 3.437, 10.485], [-4.032, 3.457, 10.795], [-2.441, 1.652, 12.142], [-2.504, 4.702, 12.106], [-0.019, 5.238, 12.191], [-5.615, 1.69, 12.2], [-5.41, 4.513, 12.322], [-0.197, 2.466, 12.501], [-3.858, 5.54, 13.994], [-1.668, 3.757, 14.138], [-6.5, 3.338, 14.275], [-4.003, 2.668, 14.281], [-6.357, 0.454, 14.437], [-1.076, 1.054, 14.472], [-0.154, 2.437, 16.424], [-7.588, 4.92, 16.426], [-2.417, 5.149, 16.365], [-2.679, 2.259, 16.403], [-4.764, 4.288, 16.374], [-5.437, 1.579, 16.398], [-6.215, 0.238, 18.46], [-4.008, 2.982, 18.467], [-6.512, 3.17, 18.476], [-3.712, 0.466, 18.466], [-1.599, 3.86, 18.471], [-0.943, 1.138, 18.457], [-0.172, 2.453, 20.526], [-7.553, 4.977, 20.531], [-2.381, 5.163, 20.524], [-2.675, 2.231, 20.516], [-4.79, 4.28, 20.528], [-5.467, 1.551, 20.547], [-6.232, 0.27, 22.697], [-3.997, 2.975, 22.557], [-6.513, 3.156, 22.592], [-3.729, 0.492, 22.587], [-1.578, 3.841, 22.563], [-0.956, 1.086, 22.578]]}}, {"contact_face": "(001)", "contact_strains_percent": [-1.8, -5.1], "area_angstrom2": 41.8, "formula": "Ga12Pd32Si50", "electron_barrier_eV": 0.52, "hole_barrier_eV": 0.6, "interface_energy_J_per_m2": 0.14, "rough_electron_barriers_at_the_semiconductors_upper_and_lower_faces_from_the_field_in_its_middle_eV": [0.79, 0.25], "depth_of_the_deepest_atom_whose_bonding_differs_from_the_bulks_angstrom": 3.9, "k_mesh": [4, 4, 1], "largest_force_eV_per_angstrom": 0.082, "relaxation_settled": true, "thickest_mixed_layer_angstrom": 2.2, "contact_atoms": 44, "contact_atoms_over_3.6_angstrom_from_the_semiconductors": 20, "structure_from_the_learned_potential": {"lattice_angstrom": [[3.846, 5.44, 0.0], [-3.846, 5.44, 0.0], [2.066, -2.432, 38.214]], "species": ["Pd", "Pd", "Pd", "Pd", "Ga", "Ga", "Pd", "Pd", "Si", "Si", "Pd", "Pd", "Pd", "Pd", "Si", "Si", "Si", "Si", "Si", "Si", "Si", "Si", "Si", "Si", "Si", "Si", "Si", "Si", "Si", "Si", "Si", "Si", "Si", "Si", "Si", "Si", "Si", "Si", "Si", "Si", "Si", "Si", "Si", "Si", "Si", "Si", "Si", "Si", "Si", "Si", "Si", "Si", "Si", "Si", "Si", "Si", "Si", "Si", "Pd", "Si", "Si", "Pd", "Pd", "Si", "Pd", "Pd", "Si", "Pd", "Ga", "Ga", "Pd", "Pd", "Pd", "Pd", "Ga", "Ga", "Pd", "Pd", "Pd", "Pd", "Ga", "Ga", "Pd", "Pd", "Pd", "Pd", "Ga", "Ga", "Pd", "Pd", "Pd", "Pd", "Ga", "Ga"], "cartesian_positions_angstrom": [[1.983, 4.399, -14.645], [-1.874, 4.398, -14.643], [-1.881, 7.093, -13.992], [1.986, 7.091, -13.988], [0.054, 0.296, -13.253], [0.052, 5.765, -13.251], [0.055, 3.332, -12.91], [0.055, 8.737, -12.888], [-1.884, 7.975, -11.723], [1.992, 7.978, -11.721], [1.994, 5.051, -11.546], [-1.868, 5.052, -11.546], [0.057, 3.095, -10.166], [0.054, 8.444, -10.14], [0.03, 5.452, -9.732], [0.03, 10.809, -9.731], [-1.93, 6.793, -9.624], [1.991, 6.794, -9.624], [0.009, 4.121, -7.722], [0.009, 9.529, -7.71], [-1.904, 2.735, -7.671], [1.922, 2.736, -7.672], [-1.921, 6.797, -5.764], [1.932, 6.796, -5.764], [-3.841, 5.446, -5.766], [0.005, 5.454, -5.766], [0.0, 9.519, -3.846], [0.0, 4.08, -3.846], [1.923, 2.72, -3.846], [-1.923, 2.72, -3.846], [-1.923, 6.8, -1.923], [1.923, 6.8, -1.923], [-3.846, 5.44, -1.923], [0.0, 5.44, -1.923], [0.0, 9.519, 0.0], [0.0, 4.08, 0.0], [-1.923, 8.159, 0.0], [-1.923, 2.72, 0.0], [-1.923, 6.8, 1.923], [1.923, 6.8, 1.923], [-3.846, 5.44, 1.923], [0.0, 5.44, 1.923], [0.0, 9.519, 3.846], [0.0, 4.08, 3.846], [-1.923, 8.159, 3.846], [-1.923, 2.72, 3.846], [-1.916, 6.792, 5.762], [1.91, 6.798, 5.775], [-3.852, 5.439, 5.805], [-0.003, 5.429, 5.76], [-0.01, 4.012, 7.638], [1.942, 2.732, 7.663], [1.887, 8.146, 7.71], [-0.001, 9.562, 7.786], [0.024, 5.364, 9.517], [-1.871, 6.757, 9.539], [1.846, 6.873, 9.711], [-0.025, 0.068, 9.759], [1.342, 8.419, 11.485], [-1.123, 7.94, 11.44], [-0.506, 4.378, 11.612], [2.808, 4.899, 11.871], [-2.483, 6.084, 12.094], [-0.804, 1.829, 12.769], [0.187, 6.262, 12.931], [1.099, 3.322, 13.173], [-0.114, 8.878, 13.656], [-1.653, 4.003, 13.9], [2.036, 5.494, 14.52], [-1.824, 6.456, 14.619], [-0.238, 1.954, 15.209], [0.392, 7.43, 15.47], [0.244, 10.155, 15.816], [0.151, 4.672, 15.924], [-1.742, 3.352, 16.885], [2.132, 3.394, 16.832], [2.154, 6.103, 17.242], [-1.755, 6.271, 17.163], [0.199, 2.572, 18.22], [0.193, 7.996, 18.27], [-3.617, 5.49, 18.674], [0.174, 5.472, 18.613], [-1.717, 4.12, 19.478], [2.117, 4.13, 19.482], [2.128, 6.851, 20.06], [-1.732, 6.846, 20.056], [0.2, 2.763, 20.907], [0.196, 8.193, 20.919], [-3.649, 5.288, 21.297], [0.198, 5.299, 21.282], [-1.723, 3.514, 22.344], [2.118, 3.511, 22.35], [2.12, 6.059, 22.68], [-1.724, 6.066, 22.676]]}, "structure_relaxed_in_r2scan": {"lattice_angstrom": [[3.846, 5.44, 0.0], [-3.846, 5.44, 0.0], [2.057, -2.479, 38.224]], "species": ["Pd", "Pd", "Pd", "Pd", "Ga", "Ga", "Pd", "Pd", "Si", "Si", "Pd", "Pd", "Pd", "Pd", "Si", "Si", "Si", "Si", "Si", "Si", "Si", "Si", "Si", "Si", "Si", "Si", "Si", "Si", "Si", "Si", "Si", "Si", "Si", "Si", "Si", "Si", "Si", "Si", "Si", "Si", "Si", "Si", "Si", "Si", "Si", "Si", "Si", "Si", "Si", "Si", "Si", "Si", "Si", "Si", "Si", "Si", "Si", "Si", "Pd", "Si", "Si", "Pd", "Pd", "Si", "Pd", "Pd", "Si", "Pd", "Ga", "Ga", "Pd", "Pd", "Pd", "Pd", "Ga", "Ga", "Pd", "Pd", "Pd", "Pd", "Ga", "Ga", "Pd", "Pd", "Pd", "Pd", "Ga", "Ga", "Pd", "Pd", "Pd", "Pd", "Ga", "Ga"], "cartesian_positions_angstrom": [[1.981, 4.454, -14.676], [-1.868, 4.45, -14.665], [-1.866, 7.166, -13.969], [1.991, 7.164, -13.956], [0.062, 0.35, -13.294], [0.062, 5.796, -13.3], [0.064, 3.376, -12.884], [0.056, 8.808, -12.887], [-1.87, 8.029, -11.706], [1.984, 8.027, -11.703], [2.0, 5.083, -11.57], [-1.854, 5.076, -11.57], [0.058, 3.122, -10.135], [0.054, 8.574, -10.15], [0.016, 5.421, -9.692], [0.016, 10.877, -9.706], [-1.899, 6.786, -9.641], [1.928, 6.789, -9.638], [0.0, 4.057, -7.686], [0.004, 9.497, -7.696], [-1.92, 2.707, -7.634], [1.926, 2.71, -7.64], [-1.92, 6.776, -5.75], [1.928, 6.774, -5.746], [-3.842, 5.427, -5.774], [0.004, 5.43, -5.769], [0.0, 9.519, -3.846], [0.0, 4.08, -3.846], [1.923, 2.72, -3.846], [-1.923, 2.72, -3.846], [-1.923, 6.8, -1.923], [1.923, 6.8, -1.923], [-3.846, 5.44, -1.923], [0.0, 5.44, -1.923], [0.0, 9.519, 0.0], [0.0, 4.08, 0.0], [-1.923, 8.159, 0.0], [-1.923, 2.72, 0.0], [-1.923, 6.8, 1.923], [1.923, 6.8, 1.923], [-3.846, 5.44, 1.923], [0.0, 5.44, 1.923], [0.0, 9.519, 3.846], [0.0, 4.08, 3.846], [-1.923, 8.159, 3.846], [-1.923, 2.72, 3.846], [-1.916, 6.792, 5.758], [1.917, 6.796, 5.781], [-3.846, 5.434, 5.811], [-0.0, 5.427, 5.759], [-0.007, 4.016, 7.637], [1.944, 2.736, 7.648], [1.897, 8.141, 7.715], [0.004, 9.547, 7.777], [0.024, 5.383, 9.513], [-1.861, 6.766, 9.521], [1.872, 6.851, 9.724], [0.01, 0.056, 9.738], [1.301, 8.474, 11.437], [-1.141, 7.948, 11.449], [-0.509, 4.354, 11.602], [2.8, 4.959, 11.836], [-2.439, 6.034, 12.102], [-0.819, 1.875, 12.704], [0.215, 6.258, 12.873], [1.095, 3.322, 13.13], [-0.173, 8.917, 13.652], [-1.687, 3.912, 13.936], [2.051, 5.57, 14.52], [-1.782, 6.372, 14.611], [-0.135, 1.96, 15.216], [0.357, 7.449, 15.438], [0.215, 10.159, 15.83], [0.181, 4.68, 15.913], [-1.735, 3.347, 16.81], [2.13, 3.356, 16.781], [2.141, 6.143, 17.227], [-1.749, 6.264, 17.167], [0.19, 2.583, 18.183], [0.201, 8.016, 18.236], [-3.632, 5.531, 18.678], [0.182, 5.529, 18.636], [-1.719, 4.131, 19.416], [2.116, 4.134, 19.433], [2.123, 6.858, 20.076], [-1.738, 6.846, 20.062], [0.201, 2.825, 20.833], [0.188, 8.245, 20.862], [-3.656, 5.294, 21.313], [0.19, 5.304, 21.3], [-1.726, 3.507, 22.308], [2.108, 3.502, 22.317], [2.114, 6.029, 22.703], [-1.733, 6.038, 22.694]]}}, {"contact_face": "(001)", "contact_strains_percent": [-1.8, -5.1], "area_angstrom2": 62.8, "formula": "Ga18Pd45Si75", "electron_barrier_eV": 0.64, "hole_barrier_eV": 0.48, "interface_energy_J_per_m2": 0.34, "k_mesh": [4, 4, 1], "largest_force_eV_per_angstrom": 0.093, "relaxation_settled": true, "thickest_mixed_layer_angstrom": 1.9, "contact_atoms": 63, "contact_atoms_over_3.6_angstrom_from_the_semiconductors": 34, "structure_from_the_learned_potential": {"lattice_angstrom": [[3.846, 5.44, 0.0], [-7.693, 5.44, 0.0], [3.829, 0.42, 38.142]], "species": ["Ga", "Ga", "Ga", "Pd", "Pd", "Pd", "Pd", "Pd", "Pd", "Ga", "Ga", "Ga", "Si", "Pd", "Pd", "Pd", "Pd", "Si", "Si", "Pd", "Pd", "Si", "Si", "Si", "Pd", "Si", "Si", "Si", "Si", "Si", "Si", "Si", "Si", "Si", "Si", "Si", "Si", "Si", "Si", "Si", "Si", "Si", "Si", "Si", "Si", "Si", "Si", "Si", "Si", "Si", "Si", "Si", "Si", "Si", "Si", "Si", "Si", "Si", "Si", "Si", "Si", "Si", "Si", "Si", "Si", "Si", "Si", "Si", "Si", "Si", "Si", "Si", "Si", "Si", "Si", "Si", "Si", "Si", "Si", "Si", "Si", "Si", "Si", "Si", "Si", "Si", "Si", "Si", "Pd", "Si", "Si", "Si", "Pd", "Si", "Si", "Si", "Pd", "Pd", "Pd", "Pd", "Pd", "Pd", "Ga", "Ga", "Ga", "Pd", "Pd", "Pd", "Pd", "Pd", "Pd", "Ga", "Ga", "Ga", "Pd", "Pd", "Pd", "Pd", "Pd", "Pd", "Ga", "Ga", "Ga", "Pd", "Pd", "Pd", "Pd", "Pd", "Pd", "Ga", "Ga", "Ga", "Pd", "Pd", "Pd", "Pd", "Pd", "Pd"], "cartesian_positions_angstrom": [[-3.528, 7.859, -15.258], [-0.845, 0.74, -15.206], [-2.188, 4.434, -15.294], [0.605, 5.475, -14.881], [-4.463, 3.428, -14.855], [-5.893, 7.078, -14.692], [-4.786, 9.49, -13.71], [-2.144, 2.46, -13.76], [-3.54, 5.805, -13.592], [0.25, 3.492, -13.524], [-6.063, 4.669, -13.552], [-1.063, 6.806, -13.413], [-5.31, 7.154, -12.293], [-0.076, 1.063, -12.613], [-3.054, 7.96, -11.926], [0.951, 5.802, -12.006], [-4.019, 3.235, -11.613], [-1.643, 2.758, -11.42], [-4.672, 9.824, -11.319], [-1.917, 5.246, -11.242], [0.884, 3.241, -11.003], [-1.583, 7.371, -10.039], [-5.757, 6.888, -9.645], [-3.879, 5.154, -9.896], [-2.188, 10.42, -11.068], [0.002, 5.426, -9.725], [-1.952, 1.411, -9.534], [-0.056, 0.06, -9.35], [-5.77, 8.152, -7.658], [-1.893, 8.159, -7.789], [-3.854, 4.142, -7.729], [-0.007, 4.098, -7.747], [-3.835, 9.461, -7.587], [-1.955, 2.784, -7.645], [-1.903, 6.808, -5.823], [-5.777, 6.784, -5.749], [-1.925, 1.371, -5.766], [-3.84, 5.46, -5.782], [-0.006, 0.002, -5.731], [0.01, 5.436, -5.788], [-3.846, 4.08, -3.846], [-3.846, 9.519, -3.846], [0.0, 4.08, -3.846], [-1.923, 8.159, -3.846], [1.923, 2.72, -3.846], [-1.923, 2.72, -3.846], [-1.923, 6.8, -1.923], [-5.77, 6.8, -1.923], [-1.923, 1.36, -1.923], [-3.846, 5.44, -1.923], [0.0, 0.0, -1.923], [0.0, 5.44, -1.923], [-3.846, 4.08, 0.0], [-3.846, 9.519, 0.0], [0.0, 4.08, 0.0], [-1.923, 8.159, 0.0], [1.923, 2.72, 0.0], [-1.923, 2.72, 0.0], [-1.923, 6.8, 1.923], [-5.77, 6.8, 1.923], [-1.923, 1.36, 1.923], [-3.846, 5.44, 1.923], [0.0, 0.0, 1.923], [0.0, 5.44, 1.923], [-3.846, 4.08, 3.846], [-3.846, 9.519, 3.846], [0.0, 4.08, 3.846], [-1.923, 8.159, 3.846], [1.923, 2.72, 3.846], [-1.923, 2.72, 3.846], [-1.929, 6.822, 5.812], [-5.778, 6.793, 5.759], [-1.92, 1.336, 5.747], [-3.851, 5.456, 5.755], [0.002, -0.03, 5.81], [-0.01, 5.451, 5.752], [1.91, 2.696, 7.683], [-1.945, 2.755, 7.605], [-3.854, 4.092, 7.664], [-0.008, 4.065, 7.65], [-1.92, 8.163, 7.788], [-3.859, 9.506, 7.792], [-5.761, 6.731, 9.586], [-3.791, 5.428, 9.585], [1.878, 6.82, 9.499], [-0.009, 5.363, 9.599], [-1.889, 6.827, 9.766], [-0.076, 0.03, 9.711], [-0.036, 3.437, 10.964], [-5.462, 8.122, 11.419], [-3.761, 4.223, 11.589], [-2.551, 2.21, 11.603], [2.287, 5.047, 11.605], [-1.814, 7.647, 12.075], [-7.258, 5.602, 12.731], [-1.263, 4.011, 12.814], [-3.882, 8.502, 13.104], [-0.15, 6.196, 13.087], [-5.316, 4.312, 13.326], [-2.867, 5.718, 13.234], [1.06, 2.432, 13.403], [-1.503, 1.634, 13.727], [1.772, 4.711, 14.684], [-4.668, 6.648, 14.787], [-3.396, 3.082, 14.785], [-7.26, 5.57, 15.122], [-0.809, 3.987, 15.119], [-2.051, 7.555, 15.107], [0.388, 6.354, 16.089], [1.561, 2.679, 16.183], [-4.837, 4.556, 16.18], [-0.811, 1.858, 16.524], [-1.998, 5.578, 16.646], [-3.301, 9.067, 16.658], [2.444, 5.014, 17.378], [-2.698, 3.277, 17.375], [-3.993, 6.84, 17.433], [-0.128, 4.151, 17.96], [-1.396, 7.772, 17.999], [-6.555, 5.945, 17.993], [1.794, 2.77, 18.84], [0.529, 6.408, 18.77], [-4.63, 4.605, 18.853], [-0.951, 1.821, 19.17], [-2.226, 5.438, 19.241], [-3.508, 9.054, 19.254], [1.832, 4.864, 20.235], [-3.325, 2.996, 20.239], [-4.551, 6.635, 20.312], [-0.889, 3.86, 20.615], [-2.166, 7.496, 20.674], [0.404, 0.262, 20.626], [1.053, 2.534, 21.456], [-0.282, 6.117, 21.538], [-5.397, 4.308, 21.565], [-1.553, 1.638, 22.02], [-2.817, 5.144, 22.093], [-4.114, 8.891, 22.107]]}, "structure_relaxed_in_r2scan": {"lattice_angstrom": [[3.846, 5.44, 0.0], [-7.693, 5.44, 0.0], [3.838, 0.437, 38.141]], "species": ["Ga", "Ga", "Ga", "Pd", "Pd", "Pd", "Pd", "Pd", "Pd", "Ga", "Ga", "Ga", "Si", "Pd", "Pd", "Pd", "Pd", "Si", "Si", "Pd", "Pd", "Si", "Si", "Si", "Pd", "Si", "Si", "Si", "Si", "Si", "Si", "Si", "Si", "Si", "Si", "Si", "Si", "Si", "Si", "Si", "Si", "Si", "Si", "Si", "Si", "Si", "Si", "Si", "Si", "Si", "Si", "Si", "Si", "Si", "Si", "Si", "Si", "Si", "Si", "Si", "Si", "Si", "Si", "Si", "Si", "Si", "Si", "Si", "Si", "Si", "Si", "Si", "Si", "Si", "Si", "Si", "Si", "Si", "Si", "Si", "Si", "Si", "Si", "Si", "Si", "Si", "Si", "Si", "Pd", "Si", "Si", "Si", "Pd", "Si", "Si", "Si", "Pd", "Pd", "Pd", "Pd", "Pd", "Pd", "Ga", "Ga", "Ga", "Pd", "Pd", "Pd", "Pd", "Pd", "Pd", "Ga", "Ga", "Ga", "Pd", "Pd", "Pd", "Pd", "Pd", "Pd", "Ga", "Ga", "Ga", "Pd", "Pd", "Pd", "Pd", "Pd", "Pd", "Ga", "Ga", "Ga", "Pd", "Pd", "Pd", "Pd", "Pd", "Pd"], "cartesian_positions_angstrom": [[-3.548, 7.885, -15.288], [-0.893, 0.715, -15.204], [-2.234, 4.368, -15.336], [0.592, 5.445, -14.836], [-4.502, 3.413, -14.851], [-5.869, 7.058, -14.708], [-4.825, 9.472, -13.66], [-2.187, 2.432, -13.758], [-3.479, 5.842, -13.674], [0.253, 3.436, -13.537], [-6.054, 4.666, -13.535], [-1.038, 6.795, -13.39], [-5.261, 7.071, -12.327], [-0.075, 1.059, -12.633], [-3.037, 7.984, -11.962], [0.969, 5.783, -11.953], [-3.984, 3.247, -11.55], [-1.577, 2.817, -11.458], [-4.64, 9.812, -11.274], [-1.928, 5.291, -11.204], [0.978, 3.173, -11.028], [-1.626, 7.427, -10.043], [-5.734, 6.864, -9.59], [-3.885, 5.148, -9.87], [-2.205, 10.448, -11.056], [-0.01, 5.401, -9.745], [-1.954, 1.415, -9.584], [-0.05, 0.082, -9.306], [-5.771, 8.16, -7.635], [-1.906, 8.166, -7.78], [-3.862, 4.137, -7.719], [-0.008, 4.098, -7.751], [-3.84, 9.471, -7.561], [-1.962, 2.772, -7.663], [-1.909, 6.808, -5.822], [-5.776, 6.784, -5.743], [-1.932, 1.37, -5.771], [-3.841, 5.457, -5.775], [-0.011, 0.01, -5.718], [0.001, 5.432, -5.792], [-3.846, 4.08, -3.846], [-3.846, 9.519, -3.846], [0.0, 4.08, -3.846], [-1.923, 8.159, -3.846], [1.923, 2.72, -3.846], [-1.923, 2.72, -3.846], [-1.923, 6.8, -1.923], [-5.77, 6.8, -1.923], [-1.923, 1.36, -1.923], [-3.846, 5.44, -1.923], [0.0, 0.0, -1.923], [0.0, 5.44, -1.923], [-3.846, 4.08, 0.0], [-3.846, 9.519, 0.0], [0.0, 4.08, 0.0], [-1.923, 8.159, 0.0], [1.923, 2.72, 0.0], [-1.923, 2.72, 0.0], [-1.923, 6.8, 1.923], [-5.77, 6.8, 1.923], [-1.923, 1.36, 1.923], [-3.846, 5.44, 1.923], [0.0, 0.0, 1.923], [0.0, 5.44, 1.923], [-3.846, 4.08, 3.846], [-3.846, 9.519, 3.846], [0.0, 4.08, 3.846], [-1.923, 8.159, 3.846], [1.923, 2.72, 3.846], [-1.923, 2.72, 3.846], [-1.922, 6.824, 5.811], [-5.774, 6.794, 5.757], [-1.916, 1.344, 5.748], [-3.848, 5.459, 5.751], [0.004, -0.028, 5.812], [-0.004, 5.451, 5.753], [1.922, 2.689, 7.681], [-1.939, 2.77, 7.594], [-3.85, 4.097, 7.651], [0.008, 4.064, 7.648], [-1.913, 8.156, 7.79], [-3.856, 9.507, 7.786], [-5.742, 6.711, 9.583], [-3.763, 5.419, 9.585], [1.908, 6.86, 9.5], [0.041, 5.382, 9.596], [-1.862, 6.822, 9.776], [-0.081, 0.025, 9.722], [-0.083, 3.413, 10.922], [-5.485, 8.107, 11.423], [-3.743, 4.229, 11.6], [-2.61, 2.162, 11.615], [2.288, 4.998, 11.614], [-1.797, 7.628, 12.086], [-7.278, 5.608, 12.739], [-1.313, 3.981, 12.807], [-3.876, 8.495, 13.123], [-0.144, 6.132, 13.058], [-5.311, 4.333, 13.319], [-2.858, 5.706, 13.275], [1.065, 2.47, 13.407], [-1.496, 1.63, 13.712], [1.784, 4.703, 14.676], [-4.693, 6.651, 14.77], [-3.385, 3.113, 14.765], [-7.255, 5.595, 15.121], [-0.791, 3.996, 15.114], [-2.037, 7.575, 15.098], [0.394, 6.372, 16.052], [1.553, 2.686, 16.19], [-4.845, 4.563, 16.168], [-0.8, 1.872, 16.52], [-1.97, 5.593, 16.635], [-3.293, 9.083, 16.643], [2.447, 5.027, 17.355], [-2.696, 3.283, 17.346], [-3.98, 6.847, 17.396], [-0.125, 4.153, 17.976], [-1.397, 7.779, 18.0], [-6.55, 5.944, 17.998], [1.806, 2.764, 18.83], [0.553, 6.425, 18.728], [-4.609, 4.617, 18.833], [-0.949, 1.82, 19.189], [-2.231, 5.442, 19.24], [-3.528, 9.059, 19.254], [1.81, 4.862, 20.207], [-3.316, 3.005, 20.22], [-4.554, 6.642, 20.302], [-0.925, 3.856, 20.638], [-2.199, 7.496, 20.669], [0.359, 0.25, 20.653], [1.031, 2.52, 21.462], [-0.3, 6.126, 21.512], [-5.413, 4.316, 21.538], [-1.57, 1.61, 22.068], [-2.842, 5.175, 22.118], [-4.121, 8.888, 22.118]]}}], "notes_on_the_results": {"notes": ["in all of its cells the two crystals have mixed, so the interface isn't abrupt: the barrier there is that of the mixed layer found, and not of the contact's own crystal and face, and the interface energy includes the heat of that reaction, as far as this thin cell and short search let it go", "the search could add or remove atoms at the chemical potentials given, as if from a reservoir, and the interface energy includes what that gained; had the two crystals been their only source, with pure elements left over, the same cells would give 0.97 J/m², or less if those elements reacted in turn"]}, "run_times": ["structure search with the learned potential PET-MAD, 3 runs (94 to 138 atoms): 275 to 652 s each on 16 vCPUs (Intel Xeon).", "r²SCAN relaxation in our DFT code, 3 runs (94 to 138 atoms): 63 to 339 s each on 16 vCPUs (AMD EPYC).", "r²SCAN single point in our DFT code (96 atoms): 263 s on 16 vCPUs (AMD EPYC).", "r²SCAN single point in our DFT code, 2 runs (94 to 138 atoms): 64 to 167 s each on 16 vCPUs (AMD EPYC)."]}